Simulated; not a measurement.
{"formula": "Zr2Ir4P3", "space_group": "P-62m", "property": "relaxed structure and formation energy", "method": {"name": "r²SCAN", "program": "our DFT code", "known_error": "On compounds other than oxides and halides in our tests, it missed measured formation enthalpies by 0.06 eV per atom and volumes by 1.6% on average. Its competing phases and elements may have used any of our builds. Put on one zero, their energies agreed within 0.13 meV per atom in nine of ten, but about one magnetic run in fifty ended in another state."}, "notes": ["A learned potential took the relaxation's first steps, and DFT finished it. No distortion of lower symmetry was looked for, except any that an order of spins or orbitals brings, so the crystal may be unstable against one.", "The values with spin–orbit coupling rest on a further run, with no atom moved. All the others leave it out. In our tests on six compounds, our DFT code and VASP differed by 0.01 eV per atom on average in the coupling's effect on the formation energy.", "The hull is built from a list of measured and predicted phases of these elements, in the same method. Most of those were relaxed by a learned potential and then loosely by DFT, which in a few left the potential's cell as it was.", "In our tests the cohesive energies of 22 transition metals missed by 0.4 eV per atom on average, and a compound carries its elements' errors in proportion.", "The states at the Fermi level are averaged over about 0.1 eV.", "A label such as Zr1 counts that element's sites, in the structure's order.", "The formation energy is relative to ω-Zr (lower in r²SCAN than its usual form), fcc Ir and black P (measured enthalpies usually start from red P or else from white P, which lies higher).", "Our list of phases has no other structure of this formula, so none was compared."], "structure": {"cell": {"a": 12.7, "c": 3.916}, "sites": [["Zr", "2c", "1/3", "2/3", 0], ["Zr", "3f", 0.4511, 0, 0], ["Zr", "3g", 0.824, 0, 0.5], ["Ir", "1a", 0, 0, 0], ["Ir", "3g", 0.2808, 0, 0.5], ["Ir", "6j", 0.1778, 0.365, 0], ["Ir", "6k", 0.141, 0.6456, 0.5], ["P", "3f", 0.1735, 0, 0], ["P", "3f", 0.6504, 0, 0], ["P", "6k", 0.1688, 0.4834, 0.5]], "relaxed_in": "r²SCAN", "before_relaxation": {"source": "a guess, made by putting other elements into another crystal's structure, and relaxing or resizing it with learned potentials", "space_group": "P-62m", "cell": {"a": 12.687, "c": 3.922}, "sites": [["Zr", "2c", "1/3", "2/3", 0], ["Zr", "3f", 0.4484, 0, 0], ["Zr", "3g", 0.8184, 0, 0.5], ["Ir", "1a", 0, 0, 0], ["Ir", "3g", 0.2738, 0, 0.5], ["Ir", "6j", 0.1778, 0.3657, 0], ["Ir", "6k", 0.1377, 0.6448, 0.5], ["P", "3f", 0.1736, 0, 0], ["P", "3f", 0.6478, 0, 0], ["P", "6k", 0.1712, 0.4858, 0.5]]}}, "values": {"formation_energy_eV_per_atom": -1.05, "energy_above_hull_meV_per_atom": 0, "cohesive_energy_eV_per_atom": 6.61, "band_gap_eV": 0.0, "states_at_fermi_level_per_eV_per_atom": 0.18, "unenhanced_sommerfeld_coefficient_mJ_per_K2_per_mol_of_atoms": 0.42, "density_g_per_cm3": 12.68, "volume_Å3_per_atom": 15.19, "magnetic_order": "none", "formation_energy_with_spin_orbit_eV_per_atom": -1.026, "band_gap_with_spin_orbit_eV": 0.0, "states_at_fermi_level_with_spin_orbit_per_eV_per_atom": 0.2, "dimensions_of_bonding": 3, "is_polar": false, "nearest_neighbours_Å": {"Ir–P": 2.2, "Zr–P": 2.53}, "neighbours": {"Zr1": "6 P at 2.96 Å, 9 Ir (6 at 3.04 and 3 at 3.32 Å) and 3 Zr at 3.72 Å [ZrP₆ trigonal prism]", "Zr2": "5 P (1 at 2.53 and 4 at 2.78 Å), 8 Ir (2 at 2.92, 4 at 2.95 and 2 at 2.96 Å) and 2 Zr at 3.72 Å [1 more P at 3.52 Å]", "Zr3": "6 P (2 at 2.95 and 4 at 2.96 Å) and 8 Ir (2 at 2.97, 4 at 3.09 and 2 at 3.12 Å) [ZrP₆ trigonal prism]", "Ir1": "3 P at 2.20 Å and 6 Zr at 2.97 Å [IrP₃ trigonal plane]", "Ir2": "4 P at 2.39 Å, 4 Ir at 2.77 Å and 4 Zr (2 at 2.92 and 2 at 3.12 Å) [IrP₄ tetrahedron, angles 102 to 111°]", "Ir3": "4 P (1 at 2.29, 1 at 2.35 and 2 at 2.51 Å), 4 Ir (2 at 2.77 and 2 at 2.81 Å) and 4 Zr (1 at 2.96, 2 at 3.09 and 1 at 3.32 Å) [IrP₄ tetrahedron, angles 103 to 113°]", "Ir4": "4 P (1 at 2.26, 1 at 2.28 and 2 at 2.67 Å, the nearest two 116° apart), 3 Ir (2 at 2.81 and 1 at 3.10 Å) and 4 Zr (2 at 2.95 and 2 at 3.04 Å) [IrP₄ tetrahedron, uneven bonds, angles 94 to 116°]", "P1": "5 Ir (1 at 2.20, 2 at 2.35 and 2 at 2.39 Å) and 4 Zr at 2.96 Å", "P2": "6 Ir (2 at 2.29 and 4 at 2.67 Å) and 3 Zr (1 at 2.53 and 2 at 2.95 Å)", "P3": "5 Ir at 2.26 to 2.51 Å and 4 Zr (2 at 2.78 and 2 at 2.96 Å)"}, "lowest_mixture_of_other_formulas": [{"formula": "ZrIrP", "space_group": "Pnma", "share_of_atoms": 0.467, "formation_energy_eV_per_atom": -1.261, "structure_is_by_analogy": true}, {"formula": "IrP2", "space_group": "P2_1/c", "share_of_atoms": 0.267, "formation_energy_eV_per_atom": -0.829, "structure_is_from": "the Materials Project"}, {"formula": "ZrIr3", "space_group": "Pm-3m", "share_of_atoms": 0.267, "formation_energy_eV_per_atom": -0.802, "structure_is_from": "the Materials Project"}], "energy_above_that_mixture_meV_per_atom": -27}, "notes_on_the_results": {"notes": ["Through its 6 P, Zr1 shares faces with 2 Zr, edges with 3 Zr and 9 Ir, and corners with 6 Zr (Zr–P–Zr 141°) and 12 Ir. Through its 5 P, Zr2 shares edges with 4 Zr and 8 Ir, and corners with 6 Zr (Zr–P–Zr 138 to 141°) and 10 Ir. Through its 6 P, Zr3 shares faces with 2 Zr, edges with 2 Zr and 10 Ir, and corners with 6 Zr (Zr–P–Zr 137 to 138°) and 12 Ir. Through its 3 to 4 P, each Ir shares edges with 4 to 6 Zr and 0 to 4 Ir, and corners with 0 to 8 Zr and 8 to 12 Ir (Ir–P–Ir 94 to 138°).", "The relaxed crystal is itself among the listed phases, one built by analogy with a form of Zr₂Co₄P₃.", "No lower state came from starting with parallel spins."]}, "run_times": {"relaxation_and_ground_state": ["The learned potential PET-MAD, first guess at the structure, which DFT may not use (36 atoms): 9 s on 4 vCPUs (AMD EPYC).", "Our DFT code, r²SCAN single point (36 atoms, 24 k-points, spin-polarised): 97 s on 4 vCPUs (Intel Xeon).", "Our DFT code, r²SCAN single point, 4 runs (36 atoms): from 25 s to 50 s (both of those: 81 k-points, spin-polarised, light settings) on 16 vCPUs (Intel Xeon), summing to 2.5 min.", "Our DFT code, r²SCAN relaxation (36 atoms, 90 k-points, 7 steps): 83 s on 16 vCPUs (Intel Xeon).", "Our DFT code, r²SCAN single point with band energies (36 atoms, 90 k-points, bands at 76 k-points): 2.3 min on 16 vCPUs (Intel Xeon).", "Our DFT code, r²SCAN single point with density of states (36 atoms, 72 k-points, 576-point k-mesh for the density of states): 53 s on 16 vCPUs (Intel Xeon).", "Our DFT code, r²SCAN+SOC single point with density of states (36 atoms, 72 k-points, 576-point k-mesh for the density of states): 6.5 min on 16 vCPUs (Intel Xeon).", "Together these used 3.7 vCPU-hours."]}}